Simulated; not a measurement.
{"formula": "Os", "space_group": "P6_3/mmc", "property": "the elastic constants, and the bulk, shear and Young's moduli", "method": {"name": "small strains, starting from the crystal as relaxed in LAK", "program": "VASP 6.6.1", "run_in": "LAK", "as_run": ["VASP strained the relaxed crystal, in LAK."], "in_general": "The cell is strained slightly along each independent direction, its atoms are relaxed, and the elastic constants are read from the stresses, in the ground state's own method and magnetic order. The moduli are Hill's means for a dense polycrystal at 0 K. They say how a perfect crystal gives at first, and nothing of when it yields or breaks. Our DFT code, VASP or ABINIT gives the forces and stresses, and our own scripts fit the constants to them. Outside our DFT code they also relax the atoms, and they correct VASP's stress for its cutoff."}, "notes": ["VASP strained the relaxed crystal, in LAK."], "values": {"bulk_modulus_in_GPa": 403, "shear_modulus_in_GPa": 269, "Young's_modulus_in_GPa": 661}, "structure": {"cell": {"a": 2.757, "c": 4.337}, "sites": [["Os", "2c", "1/3", "2/3", 0.25]], "relaxed_in": "LAK", "starting_structure": "a measured one from the Crystallography Open Database"}, "notes_on_the_results": {"notes": ["Elastic constants in GPa (atoms relaxed under strains of about 2%, x along a and y in the plane of a and b): C₁₁ = 743, C₁₂ = 218, C₁₃ = 216, C₃₃ = 841, C₄₄ = 264.", "A polycrystal, by Hill's mean: bulk modulus 403 GPa, shear modulus 269 GPa, Young's modulus 661 GPa, Poisson's ratio 0.23."]}, "run_times": {"this_calculation": ["The learned potential PET-OMat, finite-difference Hessian to precondition DFT's relaxation, 4 runs (2 atoms): 1 to 10 s each on 4 vCPUs (AMD EPYC), summing to 21 s.", "VASP, LAK relaxation in a fixed cell for the elastic constants, 2 runs (2 atoms, 17,100 k-points, 1 step): 84 s to 3.0 min each on 16 vCPUs (AMD EPYC).", "VASP, LAK relaxation in a fixed cell for the elastic constants, 2 runs (2 atoms, 17,100 k-points, 2 steps): 5.0 to 5.4 min each on 32 vCPUs (AMD EPYC).", "Together these used 6.8 vCPU-hours."]}}